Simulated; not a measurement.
{"formula": "Ni2MnTi3(PO4)6", "space_group": "R3", "property": "orbital make-up of the electronic states", "method": {"name": "r²SCAN+U (U = 2.4 eV on Ni, 1.7 eV on Mn and 1.4 eV on Ti), with Löwdin's projections of the states", "program": "our DFT code", "known_error": "In our tests on eleven compounds of Cr to Ni, VASP's U, which acts on other orbitals than our DFT code's, gave the d states 1 to 9 points more of the valence edge, in one made the lowest empty state another band's, and moved the d states' centre up by up to 0.4 eV and the anion's p down by up to 0.6 in the five where those were compared, while another choice of orbitals often changes a share by 10 to 60% of itself."}, "notes": ["Our DFT code projects the states on free atoms' orbitals, made orthogonal by Löwdin's method, and our own script averages over energy, so counts and shares are approximate.", "A shell's centre is the mean energy of the middle 80% of its filled states, over all its element's atoms, and its marks are the means around their 10% and 90% points. Its count includes its share of the bonds, so a formally empty shell has one too.", "What a shell has below the lowest energy that is counted, as in the 2s bands of N, O and F, is left out, so its count can be short.", "Energies are from the valence-band top, and states are counted down to −12 eV. A shell may have gaps between its marks, so its centre is a mean and needn't be a level. Weight in a distant band can pull a mark far out, and the centre too.", "The U lowers the filled states of the shell that it acts on and raises the empty ones, so these figures depend on its size.", "The shares of the highest filled and the lowest empty state are means over any states that are degenerate with them. Those within 0.3 eV can differ, since a flatter band nearby can outweigh that state.", "The rest of the states lies in shells that aren't named, such as most elements' outer s, or in no orbital, as between the atoms. Most metals' empty p shells aren't projected on, so their neighbours' counts and shares take in part of that weight.", "The remaining notes are on the crystal's structure and ground state.", "In our tests on oxides, the gap in r²SCAN with a U missed measured ones by 0.5 eV on average, and was about as often too wide as too narrow.", "r²SCAN+U can choose the wrong magnetic order, or give one to a crystal that really has none."], "values": {"filled_shells": {"Ni 3d": {"electrons_per_atom": 8.2, "centre_eV": -4.76, "lower_mark_eV": -7.2, "upper_mark_eV": -3.2}, "Mn 3d": {"electrons_per_atom": 5.2, "centre_eV": -1.74, "lower_mark_eV": -5.3, "upper_mark_eV": 0.0}, "Ti 3d": {"electrons_per_atom": 1.9, "centre_eV": -5.96, "lower_mark_eV": -9.3, "upper_mark_eV": -3.1}, "P 3p": {"electrons_per_atom": 1.0, "centre_eV": -7.14, "lower_mark_eV": -8.5, "upper_mark_eV": -4.2}, "O 2p": {"electrons_per_atom": 5.0, "centre_eV": -4.93, "lower_mark_eV": -8.6, "upper_mark_eV": -2.5}}, "shares_within_0.3_eV_of_the_valence_band_top_percent": {"Mn 3d": 64, "O 2p": 27, "P 3p": 2, "Ti 3d": 1, "the rest": 6}, "shares_within_0.3_eV_of_the_conduction_band_bottom_percent": {"Ti 3d": 79, "O 2p": 11, "Ni 3d": 3, "P 3p": 2, "the rest": 4}, "shares_of_the_highest_filled_state_percent": {"Mn 3d": 64, "O 2p": 28, "P 3p": 2, "the rest": 6}, "shares_of_the_lowest_empty_state_percent": {"Ti 3d": 85, "O 2p": 8, "P 3p": 1, "the rest": 6}}, "structure": {"cell": {"a": 8.594, "c": 20.383}, "sites": [["Ni", "3a", 0, 0, 0.0004], ["Ni", "3a", 0, 0, 0.4994], ["Mn", "3a", 0, 0, 0.1422], ["Ti", "3a", 0, 0, 0.3519], ["Ti", "3a", 0, 0, 0.6438], ["Ti", "3a", 0, 0, 0.8553], ["P", "9b", 0.0334, 0.365, 0.9129], ["P", "9b", 0.0413, 0.672, 0.4145], ["O", "9b", 0.0047, 0.1909, 0.306], ["O", "9b", 0.0011, 0.8092, 0.8098], ["O", "9b", 0.0171, 0.1787, 0.9246], ["O", "9b", 0.0173, 0.8381, 0.4234], ["O", "9b", 0.1193, 0.4499, 0.8498], ["O", "9b", 0.1622, 0.6932, 0.7336], ["O", "9b", 0.1679, 0.7038, 0.3566], ["O", "9b", 0.1618, 0.4946, 0.244]], "relaxed_in": "r²SCAN+U (U = 2.4 eV on Ni, 1.7 eV on Mn and 1.4 eV on Ti)", "starting_structure": "a calculated one from the Materials Project"}, "ground_state": {"method": "r²SCAN+U", "program": "our DFT code", "energy_above_hull_meV_per_atom": 36, "magnetic_order": "antiferromagnetic"}, "run_times": {"this_property": ["Our DFT code, r²SCAN+U single point with density of states (72 atoms, 4×4×4 k-mesh, 8×8×8 k-mesh for the density of states, spin-polarised): 16 min on 16 vCPUs (AMD EPYC)."]}}